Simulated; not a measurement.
{"formula": "Li2SiO3", "space_group": "Cmc2_1", "property": "relaxed structure and ground state", "method": {"name": "PBEsol", "program": "dft", "in_general": "The crystal is relaxed with density functional theory in a plane-wave PAW code, using PBEsol, a GGA functional, with spin. DFT starts from a learned potential's guess (PET-MAD or PET-OMat) where that lies near the starting structure, and from the starting structure too where the guess goes far. A few collinear magnetic orders are tried wherever a moment survives, and the relaxation keeps the starting symmetry unless such an order lowers it. All this is at 0 K, for perfectly ordered crystals, without zero-point energy, spin–orbit coupling, a Hubbard U or long-range dispersion forces."}, "structure": {"cell": {"a": 9.376, "b": 5.379, "c": 4.668}, "sites": [["Li", "8b", 0.1739, 0.1562, 0], ["Si", "4a", 0, 0.3279, 0.4958], ["O", "4a", 0, 0.3831, 0.8523], ["O", "8b", 0.1457, 0.1898, 0.4128]], "relaxed_in": "PBEsol", "starting_structure": "a measured one from the Crystallography Open Database", "before_relaxation": {"space_group": "Cmc2_1", "cell": {"a": 9.394, "b": 5.404, "c": 4.649}, "sites": [["Li", "8b", 0.1737, 0.1551, 0], ["Si", "4a", 0, 0.3297, 0.4936], ["O", "4a", 0, 0.3857, 0.8485], ["O", "8b", 0.1446, 0.1923, 0.4132]]}}, "values": {"volume_Å3_per_atom": 9.81, "density_g_per_cm3": 2.54, "formation_energy_eV_per_atom": -2.588, "band_gap_eV": 5.18, "least_direct_gap_eV": 5.49, "magnetic_order": "none"}, "measured": ["Measured at 298 K: a = 9.394 Å, b = 5.404 Å and c = 4.649 Å (Arima et al., Journal of the Ceramic Society of Japan, 2023; COD 1572506). The relaxed volume is 0.2% smaller. In the measured cell, the relaxed fractional coordinates put every atom within 0.02 Å of its measured place."], "notes_on_the_results": {"notes": ["Relaxed Li₂SiO₃: space group Cmc2_1, 12 atoms in the primitive cell, 9.81 Å³ per atom, 2.54 g/cm³", "Neighbours: Li has 4 O at 1.92 to 2.15 Å [LiO₄ tetrahedron, uneven bonds, angles 99 to 119°; 1 more O at 2.76 Å]. Si has 4 O (2 at 1.60 and 2 at 1.69 Å) [SiO₄ tetrahedron, angles 103 to 117°]. O1 has 2 Si at 1.69 Å (123° apart) and 2 Li at 2.15 Å. O2 has 1 Si at 1.60 Å and 3 Li (1 at 1.92, 1 at 1.93 and 1 at 1.95 Å). The shortest Li–Li distance is 2.88 Å, Li–Si 2.98 Å and Si–Si 2.98 Å.", "Formation energy: −2.588 eV per atom, from bcc Li (space group Im-3m), Si (space group Fd-3m) and O₂ molecules.", "Magnetism: no moments survive from a start with parallel spins.", "Band gap (PBEsol): 5.18 eV, indirect, from the zone-boundary point k = (0, 0, 0.5) to Γ. The least direct gap is 5.49 eV, at Γ. Here k is in the reciprocal axes of the conventional cell."]}, "run_times": {"this_calculation": ["PBEsol single point, 2 runs (12 atoms): 16 s (336 k-points) and 21 s (96 k-points, spin-polarised) on 4 vCPUs (AMD EPYC).", "PBEsol relaxation (12 atoms, 96 k-points, 6 steps): 21 s on 4 vCPUs (AMD EPYC).", "PBEsol single point with band energies, 3 runs (12 atoms, 96 k-points): from 4 s (bands at 7 k-points) to 11 s (bands at 115 k-points) on 4 vCPUs (AMD EPYC), summing to 21 s.", "Together these used 5.3 vCPU-minutes."]}}